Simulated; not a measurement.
{"series": "RuO3* → RuO2* + O* on Ru(0001)", "what_changes": "the layer that covers the face", "about": "These values are gathered from the members' own records, and the series may have further members that aren't given here. A pair of members is compared in the methods that have both. The methods disagree on it if two put it in opposite orders, each by more than any stated margin, and it's otherwise too close to tell if one is within that margin. Signs are counted likewise. A percentage is null where the mean size is within the margin. Agreement between methods doesn't show that they're right.", "quantities": [{"quantity": "the top above the free molecule, in eV", "methods_and_checks": ["Plane-wave PAW DFT. rev-vdW-DF2 made the structures and vibrations, from starts that learned potentials proposed, and r²SCAN+rVV10, optB88-vdW and RPBE are single points on those structures. optB88-vdW is close kin to rev-vdW-DF2, so their agreement shows little. RPBE has no dispersion, so it binds large fragments too weakly, to the slab and to each other. A star marks what is adsorbed. Energies are electronic, with no zero-point energy unless they say so. PET-MAD ran with D3 dispersion. A covered cell keeps its whole layer, and no barrier to getting through that is counted. Against 15 barriers of small molecules on Ru, Rh, Ir and NiAl, derived from measurements (three are those of functionals that match molecular beams, one of them RPBE), the mean absolute error was 0.41 eV (46% of the mean size) in rev-vdW-DF2, 0.50 (55%) in r²SCAN+rVV10, 0.35 (39%) in optB88-vdW and 0.16 (18%) in RPBE. On average rev-vdW-DF2 put the 7 from the gas 0.56 eV (77%) too low, the 5 splittings on the surface 0.29 eV (31%) too low and the 3 recombinations 0.28 eV (22%) too high. In rev-vdW-DF2, 29 differences between them of over 0.2 eV (0.87 on average) were 58% off, and 86% had the right sign. So rev-vdW-DF2 missed our pass mark (0.2 eV and 25%, with differences under 50% off and 85% right in sign). RPBE met it. Trends between faces are barely tested. No measured case had a halogen, a precursor or a large ligand, or was on Mo or a silicide. That check is of clean faces. Among spectators only two values were checked, water's binding among O on Ru and CO's barrier to burning among O on Rh (with 0.44 of a layer, against the measured 0.5), and the mean absolute error was 0.18 eV (20% of the mean size) in rev-vdW-DF2, 0.33 (37%) in r²SCAN+rVV10, 0.18 (21%) in optB88-vdW and 0.27 (30%) in RPBE. These are too few for a pass."], "members": [{"member": "none", "rev-vdW-DF2": -4.58, "r²SCAN+rVV10": -5.23, "optB88-vdW": -4.53, "RPBE": -3.08}, {"member": "C*, 4 in the cell, or 3.9 a nm²", "note": "Its own record lists doubts.", "rev-vdW-DF2": -3.8, "r²SCAN+rVV10": -4.2, "optB88-vdW": -3.75, "RPBE": -2.49}, {"member": "I*, 6 in the cell, or 5.9 a nm²", "note": "Its own record lists doubts.", "rev-vdW-DF2": -2.8, "r²SCAN+rVV10": -3.23, "optB88-vdW": -2.83, "RPBE": -1.0}, {"member": "N*, 6 in the cell, or 5.9 a nm²", "note": "Its own record lists doubts.", "rev-vdW-DF2": -3.36, "r²SCAN+rVV10": -3.85, "optB88-vdW": -3.31, "RPBE": -1.94}, {"member": "CO*, 8 in the cell, or 7.9 a nm²", "note": "Its own record lists doubts.", "rev-vdW-DF2": -3.96, "r²SCAN+rVV10": -4.39, "optB88-vdW": -3.77, "RPBE": -1.65}, {"member": "O*, 10 in the cell, or 9.8 a nm²", "note": "Its own record lists doubts.", "rev-vdW-DF2": -2.83, "r²SCAN+rVV10": -3.47, "optB88-vdW": -2.78, "RPBE": -1.26}, {"member": "Si*, 16 in the cell, or 15.7 a nm²", "note": "On the lowest proposed path DFT couldn't converge this step's saddle, so the barrier is only an estimate, which may be too high or too low. Its own record lists doubts.", "r²SCAN+rVV10": -6.7, "optB88-vdW": -5.62, "RPBE": -4.25}]}]}